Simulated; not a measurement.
{"formula": "KCaTbBr6", "space_group": "P-31c", "property": "orbital make-up of the electronic states", "method": {"name": "r²SCAN+rVV10, with Löwdin's projections of the states", "program": "our DFT code", "known_error": "In our tests on 61 crystals, our DFT code and VASP agreed within 0.05 eV on a centre and 1 point on a share nine times in ten, but another choice of orbitals often changes a share by 10 to 60% of itself, and typically moves a centre by 0.1 eV, or by 0.3 for an early metal's d and 0.7 for a metal's p."}, "notes": ["Our DFT code projects the states on free atoms' orbitals, made orthogonal by Löwdin's method, and our own script averages over energy, so counts and shares are approximate.", "A shell's centre is the mean energy of the middle 80% of its filled states, over all its element's atoms, and its marks are the means around their 10% and 90% points. Its count includes its share of the bonds, so a formally empty shell has one too.", "Energies are from the valence-band top, and states are counted down to −17 eV. A shell may have gaps between its marks, so its centre is a mean and needn't be a level. Weight in a distant band can pull a mark far out, and the centre too.", "The shares of the highest filled and the lowest empty state are means over any states that are degenerate with them. Those within 0.3 eV can differ, since a flatter band nearby can outweigh that state.", "The rest of the states lies in shells that aren't named, such as most elements' outer s, or in no orbital, as between the atoms. Most metals' empty p shells aren't projected on, so their neighbours' counts and shares take in part of that weight.", "The empty d shell of Ca is projected on for the shares, and not for the counts.", "The d shells of Ca and Tb are wide enough to take in part of the neighbours' states, so their weight in the filled states can be too high.", "These states are calculated without spin–orbit coupling, which would split Br 4p.", "The remaining notes are on the crystal's structure and ground state.", "Tb is calculated as trivalent, with its 4f electrons held in the core, so their moment and levels are left out. Its PAW file is pslibrary's, regenerated with an added f projector that was set by agreement with VASP.", "The gap in r²SCAN+rVV10 is usually too narrow, but the 4f levels that are left out, above all Pr's and Tb's, can really lie inside a wide gap, and make the real one narrower still."], "values": {"filled_shells": {"K 3p": {"electrons_per_atom": 6.0, "centre_eV": -11.58, "lower_mark_eV": -11.6, "upper_mark_eV": -11.6}, "Tb 5d": {"electrons_per_atom": 1.7, "centre_eV": null, "lower_mark_eV": null, "upper_mark_eV": -0.9}, "Br 4p": {"electrons_per_atom": 5.6, "centre_eV": -1.03, "lower_mark_eV": -2.0, "upper_mark_eV": -0.2}}, "shares_within_0.3_eV_of_the_valence_band_top_percent": {"Br 4p": 98, "Ca 3d": 1, "Tb 5d": 1, "the rest": 1}, "shares_within_0.3_eV_of_the_conduction_band_bottom_percent": {"Tb 5d": 77, "Br 4p": 10, "Ca 3d": 6, "the rest": 7}, "shares_of_the_highest_filled_state_percent": {"Br 4p": 99}, "shares_of_the_lowest_empty_state_percent": {"Tb 5d": 69, "Ca 3d": 12, "Br 4p": 8, "the rest": 11}}, "structure": {"cell": {"a": 7.353, "c": 13.61}, "sites": [["K", "2b", 0, 0, 0], ["Ca", "2c", "1/3", "2/3", 0.25], ["Tb", "2d", "2/3", "1/3", 0.25], ["Br", "12i", 0.0078, 0.3714, 0.6309]], "relaxed_in": "r²SCAN+rVV10", "starting_structure": "a calculated one from the Alexandria database"}, "ground_state": {"method": "r²SCAN+rVV10", "program": "our DFT code", "energy_above_hull_meV_per_atom": 16, "magnetic_order_without_4f_moments": "none"}, "notes_on_the_results": {"notes": ["Part of Tb 5d lies far down, among the s bands, which pull its lower mark down to −12.7 eV, and can pull its centre too, which comes out at −2.63 eV, so neither is given as a value.", "The highest energy at which K 3p holds most of the states is −11.56 eV, and the next band begins 9.15 eV above that."]}, "run_times": {"this_property": ["Our DFT code, r²SCAN+rVV10 single point with density of states, 2 runs (18 atoms, 48 k-points, 324-point k-mesh for the density of states): 16 to 17 s each on 16 vCPUs (AMD EPYC).", "Of these, the runs added for the analysis of the shells (methods run: r²SCAN+rVV10) used 4.3 vCPU-minutes.", "Of these, the runs added for the analysis of the band edges (methods run: r²SCAN+rVV10) used 4.5 vCPU-minutes.", "A calculation may also rest on runs that weren't added for it."]}}